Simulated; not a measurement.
{"formula": "Cu4Au3", "space_group": "I4/mmm", "property": "relaxed structure and formation energy", "method": {"name": "r²SCAN", "program": "dft", "known_error": "On alloys and other crystals with few anions or none in our tests, it missed measured formation enthalpies by 0.05 eV per atom and volumes by 1.5% on average. Its competing phases and elements may have used any of our builds. Put on one zero, their energies agreed within 0.13 meV per atom in nine of ten, but about one magnetic run in fifty ended in another state."}, "notes": ["A learned potential took the relaxation's first steps, and DFT finished it. No distortion of lower symmetry was looked for, except any that an order of spins or orbitals brings, so the crystal may be unstable against one.", "The values with spin–orbit coupling rest on a further run, with no atom moved. All the others leave it out.", "The hull is built from a list of measured and predicted phases of these elements, in the same method. Most of those were relaxed by a learned potential and then loosely by DFT, which in a few left the potential's cell as it was.", "In our tests the cohesive energies of 22 transition metals missed by 0.4 eV per atom on average, and a compound carries its elements' errors in proportion.", "The states at the Fermi level are averaged over about 0.1 eV.", "A label such as Cu1 counts that element's sites, in the structure's order.", "The formation energy is relative to fcc Cu and fcc Au."], "structure": {"cell": {"a": 3.052, "c": 21.214}, "sites": [["Cu", "4e", 0, 0, 0.1315], ["Cu", "4e", 0, 0, 0.4271], ["Au", "2a", 0, 0, 0], ["Au", "4e", 0, 0, 0.296]], "relaxed_in": "r²SCAN", "before_relaxation": {"source": "a calculated one from the Alexandria database", "space_group": "I4/mmm", "cell": {"a": 3.025, "c": 22.423}, "sites": [["Cu", "4e", 0, 0, 0.1318], ["Cu", "4e", 0, 0, 0.4266], ["Au", "2a", 0, 0, 0], ["Au", "4e", 0, 0, 0.2958]]}}, "values": {"formation_energy_eV_per_atom": -0.02, "energy_above_hull_meV_per_atom": 31, "cohesive_energy_eV_per_atom": 3.71, "band_gap_eV": 0.0, "states_at_fermi_level_per_eV_per_atom": 0.28, "unenhanced_sommerfeld_coefficient_mJ_per_K2_per_mol_of_atoms": 0.66, "density_g_per_cm3": 14.21, "volume_Å3_per_atom": 14.11, "magnetic_order": "none", "formation_energy_with_spin_orbit_eV_per_atom": -0.025, "band_gap_with_spin_orbit_eV": 0.0, "states_at_fermi_level_with_spin_orbit_per_eV_per_atom": 0.29, "dimensions_of_bonding": 3, "is_polar": false, "nearest_neighbours_Å": {"Cu–Cu": 2.49, "Cu–Au": 2.65}, "neighbours": {"Cu1": "4 Cu at 2.49 Å and 5 Au (4 at 2.65 and 1 at 2.79 Å)", "Cu2": "4 Cu at 2.49 Å and 5 Au (4 at 2.66 and 1 at 2.78 Å)", "Au1": "10 Cu (8 at 2.66 and 2 at 2.79 Å) and 4 Au at 3.05 Å", "Au2": "5 Cu (4 at 2.65 and 1 at 2.78 Å) and 8 Au (4 at 2.91 and 4 at 3.05 Å)"}, "lowest_mixture_of_other_formulas": [{"formula": "CuAu", "space_group": "P4/mmm", "share_of_atoms": 0.714, "formation_energy_eV_per_atom": -0.055, "structure_is_from": "the Materials Project"}, {"formula": "Cu3Au", "space_group": "Pm-3m", "share_of_atoms": 0.286, "formation_energy_eV_per_atom": -0.041, "structure_is_from": "the Materials Project"}], "energy_above_that_mixture_meV_per_atom": 31}, "notes_on_the_results": {"notes": ["Another structure of this formula, one from Alexandria in space group Immm, lies 26 meV per atom below the crystal. That structure has a formation energy of −0.046 eV per atom and 14.1 Å³ per atom, and is listed with 7 atoms in its primitive cell. On its own mesh of k-points, that structure's gap is zero in r²SCAN.", "No lower state came from starting with parallel spins."]}, "run_times": {"relaxation_and_ground_state": ["The learned potential PET-MAD, first guess at the structure, which DFT may not use (7 atoms): 12 s on 4 vCPUs (Intel Xeon).", "r²SCAN single point, 5 runs (7 atoms): from 4 s (128 k-points, spin-polarised) to 8 s (1,024 k-points) on 4 vCPUs (AMD EPYC), summing to 28 s.", "r²SCAN relaxation (7 atoms, 400 k-points, 5 steps): 8 s on 4 vCPUs (AMD EPYC).", "r²SCAN single point with band energies (7 atoms, 484 k-points, bands at 198 k-points): 12 s on 4 vCPUs (AMD EPYC).", "r²SCAN single point with density of states (7 atoms, 200 k-points, 1,600-point k-mesh for the density of states): 8 s on 4 vCPUs (AMD EPYC).", "r²SCAN+SOC single point with density of states (7 atoms, 200 k-points, 1,600-point k-mesh for the density of states): 15 s on 16 vCPUs (AMD EPYC).", "Together these used 8.5 vCPU-minutes."]}}